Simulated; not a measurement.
{"formula": "Fr3LaBi2O6", "space_group": "P-3m1", "property": "relaxed structure and formation energy", "method": {"name": "r²SCAN+rVV10", "program": "dft", "known_error": "On compounds with a large volume per atom in our tests, it missed measured formation enthalpies by 0.06 eV per atom and volumes by 1.7% on average."}, "notes": ["A learned potential took the relaxation's first steps, and DFT finished it. No distortion of lower symmetry was looked for, except any that an order of spins or orbitals brings, so the crystal may be unstable against one.", "The values with spin–orbit coupling rest on a further run, with no atom moved. All the others leave it out. In our tests on four compounds of Pb, formation energies lay 0.12 eV per atom below measured enthalpies on average without the coupling, and 0.03 below with it.", "The hull is built from a list of measured and predicted phases of these elements, in the same method. Most of those were relaxed by a learned potential and then loosely by DFT, which in a few left the potential's cell as it was.", "A label such as Fr1 counts that element's sites, in the structure's order.", "Our list of phases has no other structure of this formula, so none was compared.", "Nearly all the compounds of Fr from which the hull is built are copies of like elements' compounds, so a missing competing phase is likelier than usual.", "Francium has no stable isotope, so this crystal is radioactive.", "Without spin–orbit coupling, a wide gap in r²SCAN+rVV10 of an oxide of Bi is typically within about 10% of the measured edge of absorption.", "With spin–orbit coupling a gap in r²SCAN+rVV10 is usually too narrow, so it needn't be nearer the real one than the gap without."], "values": {"formation_energy_eV_per_atom": -1.961, "energy_above_hull_meV_per_atom": 0, "band_gap_eV": 3.19, "gap_is_direct": false, "least_direct_gap_eV": 3.31, "density_g_per_cm3": 7.5, "volume_Å3_per_atom": 24.39, "magnetic_order": "none", "formation_energy_with_spin_orbit_eV_per_atom": -1.912, "band_gap_with_spin_orbit_eV": 3.04, "least_direct_gap_with_spin_orbit_eV": 3.12, "dimensions_of_bonding": 3, "is_polar": false, "nearest_neighbours_Å": {"Bi–O": 2.05, "La–O": 2.42, "Fr–O": 3.23}, "neighbours": {"Fr1": "6 O at 3.23 Å", "Fr2": "9 O (3 at 3.24 and 6 at 3.26 Å)", "La": "6 O at 2.42 Å [LaO₆ octahedron]", "Bi": "3 O at 2.05 Å [BiO₃ trigonal pyramid]", "O": "1 Bi at 2.05 Å, 1 La at 2.42 Å and 4 Fr (1 at 3.23, 1 at 3.24 and 2 at 3.26 Å)"}, "shortest_distances_of_other_pairs_Å": {"Fr–Bi": 3.69, "Fr–La": 3.98}, "lowest_mixture_of_other_formulas": [{"formula": "FrBiO2", "space_group": "C2/c", "share_of_atoms": 0.5, "formation_energy_eV_per_atom": -1.461, "structure_is_by_analogy": true}, {"formula": "Fr3BiO3", "space_group": "P2_13", "share_of_atoms": 0.292, "formation_energy_eV_per_atom": -1.479, "structure_is_by_analogy": true}, {"formula": "La2O3", "space_group": "P-3m1", "share_of_atoms": 0.208, "formation_energy_eV_per_atom": -3.738, "structure_is_from": "the Materials Project"}], "energy_above_that_mixture_meV_per_atom": -21}, "structure": {"cell": {"a": 6.519, "c": 7.953}, "sites": [["Fr", "1a", 0, 0, 0], ["Fr", "2d", "1/3", "2/3", 0.3381], ["La", "1b", 0, 0, 0.5], ["Bi", "2d", "1/3", "2/3", 0.8026], ["O", "6i", 0.1741, 0.8259, 0.6779]], "relaxed_in": "r²SCAN+rVV10", "before_relaxation": {"source": "a guess, made by putting other elements into another crystal's structure, with its cell estimated from like compounds, by learned potentials and a fit to DFT's volumes", "space_group": "P-3m1", "cell": {"a": 6.584, "c": 8.062}, "sites": [["Fr", "1a", 0, 0, 0], ["Fr", "2d", "1/3", "2/3", 0.3451], ["La", "1b", 0, 0, 0.5], ["Bi", "2d", "1/3", "2/3", 0.8054], ["O", "6i", 0.1725, 0.8275, 0.6809]]}}, "notes_on_the_results": {"notes": ["Through its 6 O, La shares corners with 6 Bi. Through its 3 O, Bi shares corners with 3 La. That count leaves out Fr.", "The formation energy is relative to bcc Fr (a calculated form, as the solid has never been made), double hcp La, rhombohedral Bi and O₂ molecules.", "The relaxed crystal is itself among the listed phases, one built by analogy with a form of Cs₃LaBi₂O₆.", "No moments survive from a start with parallel spins.", "The band gap is indirect, from L to K. The least direct gap lies at a point near k = (0.16, 0.32, 0.42). Here k is in the reciprocal axes of the conventional cell."]}, "run_times": {"relaxation_and_ground_state": ["The learned potential PET-MAD, first guess at the structure, which DFT may not use (12 atoms): 15 s on 4 vCPUs (AMD EPYC).", "r²SCAN+rVV10 single point, 3 runs (12 atoms): from 40 s (18 k-points) to 55 s (36 k-points, spin-polarised) on 4 vCPUs (Intel Xeon), summing to 2.3 min.", "r²SCAN+rVV10 relaxation (12 atoms, 36 k-points, 6 steps): 2.3 min on 4 vCPUs (Intel Xeon).", "r²SCAN+rVV10 single point with band energies, 2 runs (12 atoms, 36 k-points): 22 s (bands at 55 k-points) and 26 s (bands at 82 k-points) on 16 vCPUs (Intel Xeon).", "r²SCAN+rVV10 single point with band energies (12 atoms, 36 k-points, bands at 38 k-points): 45 s on 4 vCPUs (Intel Xeon).", "r²SCAN+rVV10+SOC single point with band energies, 2 runs (12 atoms, 18 k-points): 41 s (bands at 10 k-points) and 5.9 min (with a search for the band edges over many further k-points) on 16 vCPUs (Intel Xeon).", "Together these used 2.3 vCPU-hours."]}}